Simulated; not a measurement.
{"formula": "Sr2Ti6O11N2", "space_group": "Cm", "property": "effective masses", "method": {"name": "r²SCAN without spin–orbit coupling or phonons, as the bare bands' conductivity masses, averaged over each edge's carriers at 300 K", "program": "The DFT code and BoltzTraP2 26.3.1", "known_error": "We have no test on bands as narrow as its holes', whose masses depend strongly on the functional, and whose real carriers often hop as small polarons, while in our tests the electrons' masses of 12 semiconductors were 8% off HSE06's."}, "notes": ["A carrier's mass is the harmonic mean over directions.", "The distance to the next band is the least at one k-point, among the states within 0.1 eV of the edge.", "Values are capped at 50 mₑ. A heavier mass is only rough, and the interpolation's noise can make it far too light.", "Coordinates of k are in the reciprocal axes of the conventional cell.", "The remaining notes are on the crystal's structure and ground state.", "The gap in r²SCAN is typically 20 to 30% too narrow, by our tests."], "caution": "The crystal's structure or ground state is in some doubt; see the notes after the results.", "structure": {"cell": {"a": 15.051, "b": 3.821, "c": 9.236, "beta": 98.98}, "sites": [["Sr", "2a", 0, 0, 0], ["Sr", "2a", 0.0978, 0, 0.5327], ["Ti", "2a", 0.3113, 0, 0.0125], ["Ti", "2a", 0.3771, 0, 0.3448], ["Ti", "2a", 0.4307, 0, 0.6711], ["Ti", "2a", 0.6646, 0, 0.8634], ["Ti", "2a", 0.7094, 0, 0.2189], ["Ti", "2a", 0.7853, 0, 0.5352], ["O", "2a", 0.1816, 0, 0.894], ["O", "2a", 0.2415, 0, 0.2054], ["O", "2a", 0.2988, 0, 0.5475], ["O", "2a", 0.3793, 0, 0.8766], ["O", "2a", 0.4158, 0, 0.1619], ["O", "2a", 0.5414, 0, 0.7978], ["O", "2a", 0.6109, 0, 0.0771], ["O", "2a", 0.6673, 0, 0.3951], ["O", "2a", 0.6959, 0, 0.6821], ["O", "2a", 0.7819, 0, 0.0191], ["O", "2a", 0.9015, 0, 0.6734], ["N", "2a", 0.4759, 0, 0.4955], ["N", "2a", 0.8376, 0, 0.3599]], "relaxed_in": "r²SCAN", "starting_structure": "a calculated one from the Alexandria database"}, "values": {"electron_mass_mₑ": 2.3, "electron_masses_by_direction_mₑ": {"along b": 1.2, "along a": 2.4, "normal to the ab plane": 14}, "electron_density_of_states_mass_mₑ": 2.7, "effective_density_of_conduction_states_at_300_K_per_cm3": 1.1e+20, "conduction_bottom_at": "Γ", "distance_to_the_next_conduction_band_eV": 0.26, "hole_mass_mₑ": 12, "hole_masses_by_direction_mₑ": {"along b": 4.9, "at 20° from [101]": 28, "at 7° from [10−1]": "over 50"}, "hole_density_of_states_mass_mₑ": 14, "effective_density_of_valence_states_at_300_K_per_cm3": 1.2e+21, "valence_top_at": "zone-boundary point k = (0.5, 0.5, 0)", "distance_to_the_next_valence_band_eV": 0.44}, "ground_state": {"method": "r²SCAN", "program": "dft", "energy_above_hull_meV_per_atom": 54, "magnetic_order": "none"}, "notes_on_the_results": {"notes": ["Holes, whose edge lies at the zone-boundary point k = (0.5, 0.5, 0): 4.91 mₑ along b, 28.0 at 20° from [101] and 84 at 7° from [10−1], with a harmonic mean of 11.9. Their density-of-states mass, with all bands and valleys, is 13.5 mₑ. At the edge's own wavevector, the next band lies 0.69 eV lower. Among the states within 0.1 eV of the edge, that vertical distance falls to about 0.44 eV.", "The remaining notes are on the crystal's structure and ground state.", "Another structure of this formula, one from the Materials Project in space group Cm too but with its atoms arranged differently, lies 16 meV per atom below the crystal."]}, "run_times": {"this_property": ["r²SCAN single point with band energies, 5 runs (21 atoms, 36 k-points): from 16 s (bands at 69 k-points) to 54 s (bands at 320 k-points) on 16 vCPUs, summing to 2.9 min.", "BoltzTraP2, band interpolation and Boltzmann transport (21 atoms, 4 bands, 432 irreducible k-points): 6 s on 4 vCPUs (AMD EPYC).", "Together these used 47 vCPU-minutes."]}}